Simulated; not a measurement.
{"fragment": "MoI4", "formula": "MoI4", "covered_by": "Zn*, 16 in the cell, or 14.3 a nm²", "face": "Mo(110)", "about": "Part of a network of reactions for the thermal atomic layer deposition of Mo on itself. The slab was cut from the crystal at rev-vdW-DF2's lattice (a = 3.149 Å), and is 6.7 Å thick, with its lowest 50% of atoms held. In rev-vdW-DF2's tests of this slab with Cl, CO and an adatom, a finer k-mesh than the energies' moved an energy of adsorption by up to 0.03 eV (1.5%), a wider cell (where the site was the same) by 0.02 eV (0.8%), and more held layers by 0.02 eV (0.9%), where the percentages are of those energies' mean size. ", "method": "Plane-wave PAW DFT in our DFT code. rev-vdW-DF2 made the structures and vibrations, from starts that learned potentials proposed, and r²SCAN+rVV10, optB88-vdW and RPBE are single points on those structures. optB88-vdW is close kin to rev-vdW-DF2, so their agreement shows little. RPBE has no dispersion, so it binds large fragments too weakly, to the slab and to each other. A star marks what is adsorbed. Energies are electronic, with no zero-point energy unless they say so. PET-MAD ran with D3 dispersion. The slab is Mo64, with its lowest 32 atoms held, in a cell of 1.12 nm² by 25 Å, with a dipole correction. Its k-mesh is 2×2 shifted for structures and 3×3 for energies, which are extrapolated from a Gaussian smearing of 0.2 eV. Each energy had a search for lower electronic states. rev-vdW-DF2's also tested for a magnet, and the other methods have spin only where it found one. In a bond or a structure the slab's atoms are marked (s) and the layer's (l), and z is from the slab's highest atom under the layer alone. Atoms count as bonded within 1.22 times the sum of their covalent radii plus 0.1 Å, and hollows of different stacking aren't told apart. Wavenumbers are with the slab held still, so by the reduced mass the stretch of a bond to one of its atoms is too low, by up to about half where that atom is much the lighter. The layer is held still too, so the stretch of a heavy atom's bond to one of its light atoms can be several times too low. The layer serves as the surface. Its atoms stay near their places in the lowest arrangement found in which all touch the slab, and none of the slab's moves by over about 1.8 Å. Each energy is taken against that layer alone. Whatever the equation names is added to the whole layer. Whether such a layer would form, or last at a process's temperature, isn't tested here.", "the_layer_alone_in_rev-vdW-DF2": {"copies_by_their_bonds": {"Zn to 4 Mo": 16}, "contacts_of_bonding_length_between_copies": {"Zn–Zn": 32}}, "known_errors": ["Against 9 binding energies of H, O and small molecules on Ru, Rh and Ir, derived from measurements, the mean absolute error was 0.33 eV (29% of the mean size) in rev-vdW-DF2, 0.49 (43%) in r²SCAN+rVV10, 0.33 (29%) in optB88-vdW and 0.29 (25%) in RPBE. In rev-vdW-DF2, all of them were too strong. RPBE's error is mostly that of NH₃ and two alkanes, which it binds too weakly or not at all. In rev-vdW-DF2, 7 differences between them of over 0.2 eV (0.61 on average) were 25% off, and 100% had the right sign. So rev-vdW-DF2 missed our pass mark (0.2 eV and 25%, with differences under 50% off and 85% right in sign). Trends between faces are barely tested. No measured case had a halogen, a precursor or a large ligand, or was on Mo or a compound.", "In all 26 whole reactions that were checked against tabulated enthalpies (of metal halides, carbonyls and RuO₄), all four methods put the way from the gaseous precursor to the film too far uphill, by a mean 1.6 to 1.9 eV a molecule (47% to 57% of the mean size). Their spread doesn't show this error, and how it's shared among the steps is unknown.", "That check is of clean faces. Among spectators only two values were checked, water's binding among O on Ru and CO's barrier to burning among O on Rh (with 0.44 of a layer, against the measured 0.5), and the mean absolute error was 0.18 eV (20% of the mean size) in rev-vdW-DF2, 0.33 (37%) in r²SCAN+rVV10, 0.18 (21%) in optB88-vdW and 0.27 (30%) in RPBE. These are too few for a pass.", "A lower arrangement may exist. A fragment that is no step's reactant has seldom had such a start.", "Of 161 random states and tops on covered faces, a search twice as long from another seed found one lower by over 0.1 eV for 29 (18%), by 1.12 eV at most, and only a higher one for 25. It found one for 1 of the 2 that had none.", "In 14 random cases with no spin in the narrower cells, VASP's r²SCAN+rVV10 gave the saddles' heights over their two ends within 0.008 eV of this program's on average (1.0% of their mean size), and 0.04 eV at worst."], "search": "The learned potential PET-MAD relaxed 112 starts, and then 96 changes to the lowest. The starts brought the free molecule down onto the layer, and as that could bond its centre to the surface, 72 more were docked. Another learned potential relaxed the lowest again, with more starts. DFT relaxed 5 of the proposed structures.", "reaction": "MoI4(g) → MoI4*", "its_energy_eV": {"covered": {"rev-vdW-DF2": -2.9, "r²SCAN+rVV10": -3.34, "optB88-vdW": -2.94, "RPBE": -0.84, "range": "2.50 eV, 100% of their mean size (0.44 eV without RPBE)", "signs": "agree"}}, "in_rev-vdW-DF2": {"bonded": "Mo to 4 Zn; I to 2 Zn (×3); I to 1 Zn", "bonds_to_the_slab_Å": {"Mo1–Zn(l)": [2.62, 2.66, 2.75, 3.11], "I2–Zn(l)": [2.92, 3.1], "I3–Zn(l)": [2.84], "I4–Zn(l)": [3.02, 3.05], "I5–Zn(l)": [2.91, 3.15]}, "own_bonds_Å": {"Mo1–I2": 2.84, "Mo1–I3": 2.82, "Mo1–I4": 2.82, "Mo1–I5": 2.85}, "bader_charge_e": -0.97, "bader_charges_e": {"Mo1": 0.56, "I2": -0.39, "I3": -0.39, "I4": -0.38, "I5": -0.38}, "work_function_eV": {"the_layer_alone": 4.59, "with_it": 4.67}, "moment_of_the_cell_μB": 1.53, "wavenumbers_cm-1": "15 19 33 56 60 65 66 69 73 76 96 102 160 170 174", "structure_Å": "Mo1 0.00 0.00 4.20; I2 0.08 -2.77 4.84; I3 -0.15 2.75 4.80; I4 2.76 0.05 4.76; I5 -2.80 -0.18 4.71; Zn(l) 1.96 -1.31 2.18; Zn(l) 1.17 1.25 2.16; Zn(l) -1.47 1.11 2.16; Zn(l) -0.69 -1.46 2.13; Zn(l) 0.28 -4.03 2.22; Zn(l) 0.31 3.86 2.22; Zn(l) 3.95 1.20 2.19; Zn(l) -3.45 -1.50 2.20"}, "notes": ["On the clean face it relaxed to MoI2* + 2 I*."], "run_times": ["a search for a fragment's layers with the learned potential PET-MAD (89 atoms): 1,170 s on 16 vCPUs (AMD EPYC).", "anneals by molecular dynamics, and relaxations with a learned potential, and not DFT (80 atoms): 114 s on one shared H100.", "relaxations with a learned potential, and not DFT, 2 runs (80 to 85 atoms): 1 to 16 s each on one shared H100.", "rev-vdW-DF2 relaxation of a slab in our DFT code, 7 runs (80 to 85 atoms): 41 to 459 s each on 16 vCPUs (AMD EPYC, Intel Xeon).", "rev-vdW-DF2 single point on a slab in our DFT code, with a search for lower electronic states, 5 runs (80 to 85 atoms): 25 to 708 s each on 16 vCPUs (AMD EPYC, Intel Xeon).", "a search for a fragment's poses with the learned potential PET-MAD (85 atoms): 632 s on 16 vCPUs (Intel Xeon).", "r²SCAN+rVV10 single point on a slab in our DFT code, with a search for lower electronic states, 2 runs (80 to 85 atoms): 216 to 502 s each on 16 vCPUs (AMD EPYC).", "optB88-vdW single point on a slab in our DFT code, with a search for lower electronic states, 2 runs (80 to 85 atoms): 76 to 702 s each on 16 vCPUs (AMD EPYC, Intel Xeon).", "RPBE single point on a slab in our DFT code, with a search for lower electronic states, 2 runs (80 to 85 atoms): 56 to 313 s each on 16 vCPUs (AMD EPYC).", "rev-vdW-DF2 force constants of an adsorbate by finite differences in our DFT code (85 atoms): 1,558 s on 16 vCPUs (Intel Xeon)."]}